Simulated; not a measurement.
{"formula": "CuNiCr4Se8", "space_group": "F-43m", "property": "magnetic moments under pressure", "method": {"name": "r²SCAN, from cells of slightly less and more volume with the shape and atoms relaxed, at 0 K", "program": "dft", "known_error": "In our tests of r²SCAN on three strongly magnetic metals, the net moment's fall with pressure was within 12% of the measured one in two of them, but three times too small in YFe₂, and in 29 crystals whose d ln m/d ln V was 1 or more, another meta-GGA found no magnetic order in half, and typically differed by a factor of two in the rest."}, "notes": ["The remaining notes are on the crystal's structure and ground state.", "Without a U, r²SCAN can turn an insulating sulfide or selenide with moments into a metal, as r²SCAN did GaV₄S₈ in our tests, though most such metals had no gap in HSE06 either.", "r²SCAN can give a metal moments that are too large, or that the real one lacks, and can choose the wrong order."], "caution": "Some of these results are doubtful; see the notes after them.", "values": {"log_moment_slope_with_log_volume": 0.66, "hydrostatic_bulk_modulus_GPa": 78.9}, "structure": {"cell": {"a": 10.362}, "sites": [["Cu", "4a", 0, 0, 0], ["Ni", "4c", 0.25, 0.25, 0.25], ["Cr", "16e", 0.6259, 0.6259, 0.6259], ["Se", "16e", 0.3811, 0.3811, 0.3811], ["Se", "16e", 0.8676, 0.8676, 0.8676]], "relaxed_in": "r²SCAN", "starting_structure": "a calculated one from the Materials Project"}, "ground_state": {"method": "r²SCAN", "program": "dft", "energy_above_hull_meV_per_atom": 2, "magnetic_order": "ferrimagnetic"}, "notes_on_the_results": {"notes": ["With 2% less and more volume (steps of 0.02 in ln V), and the shape and atoms relaxed, in the same magnetic order, the pressure changes by +1.65 and −1.51 GPa, which is a bulk modulus of 78.9 GPa.", "The integral of the spin density's size, which is 1.14 μB per atom, changes by −1.34% when squeezed and by +1.32% when stretched, so d ln m/d ln V is 0.66. The net moment changes by +0.020 and −0.017 μB per formula unit.", "Its elastic constants didn't settle whether the structure is mechanically stable, and these results are for it with its symmetry kept."]}, "run_times": {"this_property": ["r²SCAN relaxation in a fixed cell, 3 runs (14 atoms, 7×7×7 k-mesh, spin-polarised): from 38 s to 55 s (both of those: 3 steps) on 16 vCPUs (AMD EPYC), summing to 2.3 min."]}}